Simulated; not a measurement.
{"formula": "CuMn5O12", "space_group": "C2/m", "property": "band gap", "method": {"name": "HSE06, without phonons or spin–orbit coupling", "program": "dft", "known_error": "In our tests on 44 magnetic insulators of 3d metals, HSE06 missed the measured gap, mostly an edge of absorption, by 0.7 eV on average, and was usually too wide."}, "notes": ["Whether the gap is direct is left open, since the calculated cell is nearly 3 copies of a smaller one, whose bands it folds together.", "HSE06 can hold up moments and open a false gap in a compound that is really a metal, as many with one d electron or a mixed valence are.", "The remaining notes are on the crystal's structure and ground state.", "r²SCAN binds monovalent Cu in oxides too weakly against divalent Cu and the metal, by about 0.1 eV for each Cu atom in our test against measurement. So it makes Cu₂O unstable against CuO and Cu, though the real one is stable.", "r²SCAN+U+rVV10 can choose the wrong magnetic order, or give one to a crystal that really has none."], "caution": "The crystal's structure or ground state is in some doubt; see the notes after the results.", "structure": {"cell": {"a": 4.943, "b": 8.627, "c": 8.907, "beta": 80.06}, "sites": [["Cu", "2a", 0, 0, 0], ["Mn", "2d", 0, 0.5, 0.5], ["Mn", "4g", 0, 0.3314, 0], ["Mn", "4h", 0, 0.1666, 0.5], ["O", "4i", 0.1326, 0, 0.6076], ["O", "4i", 0.2916, 0, 0.1053], ["O", "8j", 0.1327, 0.3335, 0.6078], ["O", "8j", 0.2064, 0.1706, 0.8901]], "relaxed_in": "r²SCAN+U+rVV10 (U = 1.7 eV on Mn)", "starting_structure": "a calculated one from the Alexandria database"}, "values": {"band_gap_eV": 1.38, "gap_type": null, "least_direct_gap_eV": null, "sizes_of_the_largest_moments_within_atomic_spheres_μB": {"Mn": 2.7, "Cu": 0.38, "O": 0.19}}, "ground_state": {"method": "r²SCAN+U+rVV10", "program": "dft", "energy_above_hull_meV_per_atom": 126, "band_gap_eV": 0.34, "magnetic_order": "ferrimagnetic", "kind_of_order_is_decided_in_this_method": false}, "notes_on_the_results": {"notes": ["The remaining notes are on the crystal's structure and ground state.", "The magnetic order is undecided, since the lowest states are too close to rank with confidence."]}, "run_times": {"this_property": ["HSE06 single point with band energies (18 atoms, 45 k-points, bands at 7 k-points, spin-polarised): 70 s on 16 vCPUs (AMD EPYC)."]}}